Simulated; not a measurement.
{"material": "amorphous Sb₂₆As₂₃Ge₂₁Te₃₀", "family": "selector and phase-change alloys", "design": {"base": "Sb", "second": "Te", "second_percent": 30, "third": "Ge", "third_percent": 21, "fourth": "As", "fourth_percent": 23}, "nominal_atomic_percent": {"As": 23.0, "Ge": 21.0, "Sb": 26.0, "Te": 30.0}, "method": "One cell of this glass, which learned potentials quenched from the melt and DFT then relaxed. One cell's values scatter about the glass's. The melts were cooled under a load, which was chosen to bring six trial glasses near their measured densities. So fast a quench leaves more disorder than a real glass has, and the composition may really crystallise or unmix. VASP then calculated the cells in r²SCAN+rVV10 at one k-point, without spin. A cell counts as relaxed if no force is over 0.15 eV/Å. A learned potential proposes how the ions follow a strain or a field, and directions in which it slides are pinned. That can leave one cell's modulus a fifth too high. The moduli are Voigt's averages, an upper bound. Neighbours are counted within 0.4 Å of the sum of their covalent radii but not across four-membered rings, and their means are over the atoms. The mean bond length averages each kind of bond's median. The formation energy is from the elements' crystals and molecules, whose runs had their own cutoff and k-meshes, with no correction. The electrons' responses are plain r²SCAN's. The spectrum is of independent electrons on a finer mesh, with the empty bands raised by HSE06's shift. Tauc's line is fitted where α is 100,000 to 400,000 per cm. The index is at 1550 nm, from that spectrum alone. The index leaves out the defects' absorption, below the Tauc gap or under 0.25 eV in r²SCAN. A nearly gapless cell's index can be a fifth from the others'.", "check_against_measurements": {"summary": "Against measurements on chalcogenide films and glasses, this method's mean error, and its root-mean-square error in a change, were: density 3% low and 4% (32 cases, and 1 with no value); Young's modulus 14% low and 20% (32 cases); index 7% high and 11% (18 cases); dielectric constant κ 4% high and 24% (8 cases, and 2 with no value); Tauc gap 22% low and 29% (27 cases). Over amorphous materials of all sorts, they were 1% high and 2% for 50 bond lengths, and 1% high and 13% for 53 coordination numbers. Between like materials the Tauc gap did no better than predicting no change. There were too few cases to judge dielectric constant κ. No formation energy or thermal conductivity was compared.", "properties": {"density": {"bar": "met", "least_change_taken_as_resolved": "10%"}, "Young's modulus": {"bar": "missed, with an error in a change of 20%, against a bar of 13% and 44% for predicting no change", "least_change_taken_as_resolved": "22%"}, "refractive index": {"bar": "missed, with an error in a change of 11%, against a bar of 3.5% and 22% for predicting no change", "least_change_taken_as_resolved": "13%"}, "mean bond length": {"bar": "missed, with an error in a change of 2.7% among films, against a bar of 2% and 22% for predicting no change", "least_change_taken_as_resolved": "4%"}, "mean coordination number": {"bar": "missed, with an error in a change of 13% (15% among films), against a bar of 10% and 69% for predicting no change", "least_change_taken_as_resolved": "17%"}}, "failed": {"Tauc gap, between like materials": "an error in a change of 29%, against a bar of 9% and 24% for predicting no change"}}, "atoms_in_the_cell": {"As": 23, "Ge": 21, "Sb": 27, "Te": 30}, "density_g_per_cm3": 5.549, "youngs_modulus_gpa": 24.79, "mean_coordination": 2.97, "mean_bond_length_angstrom": 2.701, "formation_energy_ev_per_atom": 0.084, "refractive_index": 5.278, "tauc_gap_ev": 0.39, "bulk_modulus_gpa": 18.682, "shear_modulus_gpa": 9.692, "hse06_gap_between_levels_at_gamma_ev": 0.723, "failures": ["It gave no response to a field. The electrons didn't reach self-consistency."], "structure_from_the_learned_potential": {"cubic_cell_side_angstrom": 14.483, "positions_angstrom": {"As": [[10.964, 0.36, 2.421], [11.575, 11.4, 12.135], [0.676, 7.993, 3.684], [10.174, 0.001, 9.883], [13.664, 7.229, 1.927], [1.559, 3.815, 3.047], [5.151, 7.81, 13.006], [13.716, 10.441, 8.715], [1.78, 6.443, 13.412], [10.031, 2.88, 4.031], [1.702, 9.455, 0.397], [9.269, 2.06, 1.825], [9.964, 11.272, 2.176], [12.425, 13.917, 9.075], [9.883, 6.536, 2.933], [0.401, 4.808, 10.22], [6.68, 4.688, 3.776], [9.334, 7.842, 11.582], [10.621, 1.029, 12.081], [13.033, 5.193, 5.338], [7.587, 8.106, 9.892], [8.689, 9.439, 13.383], [14.394, 1.976, 3.232]], "Ge": [[3.601, 3.048, 4.523], [4.664, 9.135, 7.834], [8.96, 5.009, 4.543], [0.746, 0.689, 5.945], [12.779, 1.712, 1.332], [0.852, 5.672, 4.557], [10.428, 13.181, 0.733], [0.657, 8.806, 9.92], [8.009, 12.179, 6.83], [2.388, 10.177, 11.154], [7.094, 1.052, 2.604], [12.523, 2.994, 4.44], [3.548, 9.651, 13.32], [0.29, 6.686, 8.626], [13.256, 12.047, 10.479], [1.319, 11.736, 7.861], [7.439, 11.491, 1.445], [7.035, 8.01, 0.085], [2.511, 5.382, 11.29], [11.712, 13.604, 13.215], [12.105, 6.912, 3.831]], "Sb": [[7.797, 7.94, 6.565], [3.028, 8.391, 2.467], [10.402, 9.017, 0.925], [4.453, 3.899, 12.381], [9.701, 5.438, 12.83], [9.29, 1.385, 6.206], [6.245, 5.787, 10.34], [9.628, 13.233, 4.975], [2.261, 6.383, 6.784], [12.128, 6.745, 7.955], [13.049, 1.882, 11.413], [6.516, 10.115, 11.465], [4.217, 13.618, 7.44], [4.111, 5.786, 0.06], [9.173, 12.222, 11.027], [9.126, 8.775, 4.136], [6.213, 4.433, 7.664], [6.373, 1.521, 13.099], [11.567, 8.785, 10.058], [1.79, 11.993, 1.233], [5.563, 6.364, 5.611], [3.822, 1.282, 9.34], [13.189, 9.503, 0.443], [11.832, 12.218, 7.024], [14.406, 3.238, 8.061], [0.684, 4.249, 14.379], [13.009, 4.508, 12.492]], "Te": [[3.277, 11.07, 3.425], [1.05, 12.386, 11.8], [11.633, 3.922, 0.608], [3.252, 0.371, 4.854], [3.685, 7.219, 9.89], [13.572, 11.59, 2.276], [7.565, 5.432, 0.2], [5.026, 1.669, 1.111], [2.258, 2.256, 13.136], [1.044, 0.666, 8.873], [4.622, 14.238, 11.74], [9.121, 5.187, 7.122], [4.424, 11.142, 9.676], [12.271, 1.246, 6.295], [6.534, 2.305, 4.959], [9.54, 10.801, 8.496], [8.115, 13.588, 13.991], [6.903, 14.145, 8.145], [6.642, 8.831, 2.564], [6.184, 10.504, 5.912], [11.816, 3.467, 9.252], [8.682, 4.01, 10.713], [6.753, 13.125, 3.568], [13.561, 8.021, 11.912], [4.941, 11.686, 13.976], [3.191, 3.667, 7.176], [0.059, 12.589, 5.64], [13.981, 0.228, 14.004], [12.063, 8.749, 5.776], [2.306, 9.509, 6.651]]}}, "structure_relaxed_by_dft": {"cubic_cell_side_angstrom": 14.583, "positions_angstrom": {"As": [[10.97, 0.366, 2.421], [11.499, 11.531, 12.145], [0.662, 8.208, 3.786], [10.32, 0.116, 9.944], [13.783, 7.536, 1.956], [1.588, 3.916, 3.249], [5.261, 7.579, 13.022], [13.745, 10.463, 8.774], [1.85, 6.567, 13.671], [10.228, 2.892, 3.862], [1.989, 9.664, 0.507], [9.202, 1.312, 0.926], [10.166, 10.961, 2.256], [12.528, 14.045, 9.166], [9.917, 6.856, 2.975], [0.368, 4.896, 10.534], [6.939, 4.647, 3.574], [9.329, 7.575, 11.691], [10.694, 1.107, 12.196], [13.108, 5.479, 5.378], [7.693, 7.839, 9.774], [8.814, 9.362, 13.391], [14.47, 2.095, 3.439]], "Ge": [[3.572, 3.248, 4.765], [4.672, 9.254, 7.736], [9.194, 5.04, 4.484], [0.765, 0.766, 6.141], [12.862, 1.776, 1.473], [0.869, 5.876, 4.69], [11.404, 12.837, 1.238], [0.509, 8.878, 10.101], [7.978, 12.401, 6.941], [2.364, 10.12, 11.264], [7.175, 0.835, 2.286], [12.588, 3.235, 4.586], [3.705, 9.485, 13.328], [0.257, 6.721, 8.859], [13.313, 12.096, 10.55], [1.229, 11.809, 7.993], [7.859, 11.362, 1.236], [7.148, 7.96, 14.566], [2.515, 5.521, 11.506], [11.558, 13.663, 13.447], [12.166, 7.203, 3.845]], "Sb": [[7.48, 7.824, 6.591], [3.081, 8.593, 2.728], [10.74, 8.935, 0.691], [4.359, 3.887, 12.665], [9.571, 4.962, 12.565], [9.515, 1.575, 6.114], [6.106, 5.613, 10.21], [9.741, 13.377, 5.117], [2.263, 6.545, 6.974], [12.154, 6.59, 8.199], [13.183, 1.961, 11.761], [6.71, 9.952, 11.158], [4.28, 13.852, 7.602], [4.191, 5.834, 0.205], [9.257, 12.457, 11.014], [9.118, 8.969, 4.417], [6.087, 4.31, 7.544], [6.303, 1.421, 12.992], [11.457, 8.612, 10.322], [2.784, 12.218, 0.89], [5.437, 6.082, 5.307], [3.764, 1.4, 9.565], [13.553, 9.835, 0.409], [11.841, 12.356, 7.141], [14.467, 3.364, 8.331], [0.665, 4.41, 0.115], [13.015, 4.588, 12.903]], "Te": [[3.216, 11.31, 3.518], [0.964, 12.319, 12.006], [11.582, 3.928, 0.757], [3.338, 0.477, 5.12], [3.648, 7.25, 9.949], [13.797, 12.164, 2.081], [7.815, 5.391, 0.173], [4.996, 1.382, 0.943], [2.151, 2.314, 13.419], [1.004, 0.726, 9.117], [4.452, 14.252, 11.737], [8.981, 5.425, 7.08], [4.409, 11.063, 9.738], [12.422, 1.508, 6.502], [6.774, 2.186, 4.531], [9.519, 10.953, 8.571], [8.367, 13.819, 14.065], [6.932, 14.436, 8.228], [6.699, 8.954, 2.352], [6.046, 10.93, 5.949], [11.801, 3.928, 9.33], [8.229, 3.547, 10.582], [6.92, 13.016, 3.273], [13.56, 8.132, 12.14], [5.188, 11.516, 13.968], [3.058, 3.771, 7.386], [14.583, 12.79, 5.795], [13.994, 0.357, 14.035], [11.839, 9.054, 5.694], [2.259, 9.671, 6.621]]}}, "run_times": ["melt and quench on a learned NEP in LAMMPS, and an anneal on PET-MAD-S 1.6, 6 runs (99 to 101 atoms): 951 to 1,041 s each on 4 vCPUs (AMD EPYC).", "r²SCAN+rVV10 relaxation in VASP, 6 runs (99 to 101 atoms): 469 to 1,543 s each on 16 vCPUs (AMD EPYC, Intel Xeon).", "r²SCAN response to a field in VASP, 2 runs (99 to 101 atoms): 1,537 to 1,636 s each on 16 vCPUs (Intel Xeon).", "r²SCAN+rVV10 force constants in VASP, 2 runs (99 to 101 atoms): 562 to 597 s each on 16 vCPUs (Intel Xeon).", "r²SCAN+rVV10 elastic constants in VASP, 6 runs (99 to 101 atoms): 665 to 1,452 s each on 16 vCPUs (AMD EPYC, Intel Xeon).", "HSE06 levels in VASP, 4 runs (99 to 101 atoms): 156 to 313 s each on 16 vCPUs (AMD EPYC, Intel Xeon).", "r²SCAN optical spectrum in VASP, 4 runs (99 to 101 atoms): 529 to 880 s each on 16 vCPUs (AMD EPYC).", "r²SCAN response to a field in VASP, with no result, 2 runs: 56 to 6,098 s each on 16 vCPUs (AMD EPYC)."]}